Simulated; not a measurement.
{"formula": "MgNiFe4O8", "space_group": "R3m", "property": "Bader charges", "method": {"name": "r²SCAN+U (U = 2.4 eV on Ni and 2.5 eV on Fe), with Bader's analysis of the density", "program": "our DFT code", "known_error": "In our tests on over 100 crystals, our DFT code's and VASP's mean charges of an element differed by 0.01 e in the median, and by about 0.3 e at most, in perchlorates, where our DFT code's match a calculation with all the electrons."}, "notes": ["Sites are numbered by element in the order of the structure's list, and are given only where an element's atoms differ by 0.05 e or more.", "A Bader charge is not an oxidation state: in a salt it's usually smaller, and in an alloy it also counts how the atoms share the space.", "Our own script averages the atoms' charges, and gives any maximum of the density on a bond between two like atoms of a non-metal or metalloid to those atoms.", "The remaining notes are on the crystal's structure and ground state.", "In our tests on oxides, the gap in r²SCAN with a U missed measured ones by 0.5 eV on average, and was about as often too wide as too narrow.", "r²SCAN+U can choose the wrong magnetic order, or give one to a crystal that really has none."], "caution": "The crystal's structure or ground state is in some doubt; see the notes after the results.", "structure": {"cell": {"a": 5.962, "c": 14.508}, "sites": [["Mg", "3a", 0, 0, 0], ["Ni", "3a", 0, 0, 0.376], ["Fe", "3a", 0, 0, 0.7546], ["Fe", "9b", 0.1641, 0.8359, 0.2114], ["O", "3a", 0, 0, 0.1354], ["O", "3a", 0, 0, 0.6218], ["O", "9b", 0.1596, 0.8404, 0.4646], ["O", "9b", 0.178, 0.822, 0.9545]], "relaxed_in": "r²SCAN+U (U = 2.4 eV on Ni and 2.5 eV on Fe)", "starting_structure": "a calculated one from the Materials Project"}, "values": {"mean_charges_e": {"Mg": 1.75, "Ni": 1.31, "Fe": 1.9, "O": -1.33}, "charges_of_unlike_sites_e": {"Fe1": 1.82, "Fe2": 1.92, "O1": -1.38, "O2": -1.31, "O3": -1.28, "O4": -1.37}, "mean_basin_volumes_Å3": {"Mg": 5.2, "Ni": 8.6, "Fe": 8.0, "O": 12.9}}, "ground_state": {"method": "r²SCAN+U", "program": "our DFT code", "energy_above_hull_meV_per_atom": 32, "magnetic_order": "ferrimagnetic"}, "notes_on_the_results": {"notes": ["The remaining notes are on the crystal's structure and ground state.", "Another structure of this formula, one from the Materials Project in space group C2/m, lies 32 meV per atom below the crystal."]}, "run_times": {"this_property": ["Our DFT code, r²SCAN+U single point with Bader charges (14 atoms, 7×7×7 k-mesh, spin-polarised): 17 s on 16 vCPUs (AMD EPYC)."]}}